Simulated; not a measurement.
{"film": "Mo", "face": "Mo(110)", "precursor": "MoH2(EtCp)2", "co_reactants": ["NH3", "H2"], "abbreviations": {"EtCpH": "1-ethylcyclopentadiene, C7H10", "EtCp": "ethylcyclopentadienyl, C7H9"}, "about": "A calculated cycle of thermal atomic layer deposition (ALD), in growth on one face of the film itself, so it says nothing of nucleation on another material. Its values are calculated, and use a measurement only where they say so. The precursor and the process may never have been tried, and volatility wasn't calculated. * marks an adsorbed species, (g) a gas and (s) a solid. Formulas show which atoms are joined, and no multiple bonds.", "caveat": "In rev-vdW-DF2's tests of this slab with Cl, CO and an adatom, a finer k-mesh than the energies' moved an energy of adsorption by up to 0.03 eV (1.5%), a wider cell (where the site was the same) by 0.02 eV (0.8%), and more held layers by 0.02 eV (0.9%), where the percentages are of those energies' mean size. ", "series": ["Thermal ALD on Mo(110) with NH3 and then H2, in which the metal's precursor changes", "Thermal ALD on Mo(110) from MoH2(EtCp)2, in which the co-reactant changes", "Thermal ALD from MoH2(EtCp)2 and NH3 and then H2, in which the film or its face changes"], "conditions": "MoH2(EtCp)2 at 10 Pa for 2 s, then NH3 at 100 Pa for 10 s, then H2 at 100 Pa for 10 s, each followed by 5 s in vacuum.", "method": {"slab": "The slab was cut from the crystal at rev-vdW-DF2's lattice (a = 3.149 Å), and is 6.7 Å thick, with its lowest 50% of atoms held.", "dft": "Plane-wave PAW DFT in our DFT code. Each adsorbed fragment and each step was calculated alone on a slab about 11 to 14 Å wide. Learned potentials proposed poses and paths, and rev-vdW-DF2 gave the structures and the adsorbates' harmonic vibrations. r²SCAN+rVV10, optB88-vdW and RPBE are single points on those. optB88-vdW is close kin to rev-vdW-DF2, so their agreement shows little. RPBE has no dispersion, and can leave a molecule unbound on those structures, which acts as a false barrier to its landing, so its kinetics means little for bulky precursors.", "network": "The steps were listed by rule: the loss of each ligand, the scissions of small fragments, chosen transfers of H and of ligands, and the ways to volatile products. A step outside that list may be faster. A metal complex or silane that any of our cycles doses is taken only in the pose in which it lands, even where a step makes it on the face. Some have a form that is lower by 0.2 to about 2 eV, so such a step can be far too slow. A larger ligand breaks down only by the one or two routes that a rough search with the learned potential PET-MAD found easiest, and takes H in one order. That choice matters: for one Ru precursor, adding other cycles' carbon fragments cut the growth 7 to 600 times, and the precursor's own deposition thousands of times.", "rates": "Harmonic transition-state theory, on the adsorbates' own modes less a saddle's lowest, with those under 50 cm⁻¹ raised to that, and ideal gases with their full entropy. There's no tunnelling, and equivalent paths count once. Diffusion and a molecule's landing in its adsorbed state are assumed to have no barrier. An atom joins or leaves a solid, with no barrier, as a bare adatom. On a flat face a lone one usually lies well above the solid, so the last ligand may leave more easily at a real step or island. A metal atom can also do so with one of the face's O, as at a kink, and in a further run with one halogen. Either can give etching, which may or may not be real. Where DFT's layers of a compound film's own elements, or of Al or Zn, gather into islands, atoms also pass straight between those and the solids, which can speed etching as well as growth, though a step's values are a lone adatom's. Other atoms first have to leave theirs.", "simulation": "Our own mean-field rate equations, with 15 sites a nm² and nothing fitted to measurements, ran from the clean face for up to 100 cycles. Residues can go on building up for thousands, so even a growth that isn't marked as still changing may later fall, or stop. By-products never return, one with a metal, Si or B but no C or H leaves no faster than its vapour pressure in that functional allows (where it isn't also a reactant, and the calculated solids and 100 Pa of O2 can make it up; RPBE's is often many powers of ten above the others', and can give false etching), and the face keeps its structure. In a cycle, residues stay on top and block the face, and a solid that their chemical potentials favour is only noted. The precursor was also run by itself, on the steps that all its cycles on this face share, and once more with its metal's carbides, nitrides, oxides and phosphides free to grow and one atomic layer of the film within reach. Any carbon of its own can also become graphite, with no barrier, in a third such run, and in no other. In those three its own O, and its N except on a nitride, are crowded as its other fragments are. No other solid has a surface of its own, so the model can miss the growth of an oxide that ends a real window. The cycles ended sooner only where they repeated exactly, or were very slow to integrate. Any others are marked as still changing if their deposit varied by over 5% plus 0.005 atoms a nm² in the last 30, unless they swing. A swing's mean can depend on the time steps. Bare foreign adatoms that are under 1e-20 a site name no solid, unless the face also holds islands of them, or bare carbon chains.", "crowding": "A fragment's binding weakens as in DFT's layers of it, or of one with the same two or more atoms other than H, and steeply beyond the densest, which a small cell can make too sharp for a large ligand. Any other, and NH3, is raised by the layer's spreading pressure times its van der Waals footprint, and if it's volatile by at most its binding. Any attraction in DFT's layers is left out, unless single atoms gather into islands. A gas with a calculated vapour pressure counts as volatile above 1e-4 Pa, a sharp switch that can itself start or stop the growth. Only this cycle's own layers lend their curves, so another cycle on this face may crowd the same fragment differently. A molecule that may lie on top of the layer takes almost no room, so one that evaporates slowly can pile up past a layer. A metal complex's saddle is raised as its reactants are, and any other by the mean of its two sides. There are no hydrogen bonds between unlike species, so NH3 and H2O are hindered too much. In 5678 of our rev-vdW-DF2 calculations of a fragment or a saddle in a layer of another, made after this rule was chosen, the mean rise was 0.52 eV, and 0.80 eV by this rule, whose mean error was 0.50 eV (77% of the rises' mean size). 40% of those layers were of O, CO, Cl or F, and 75% on pure metals. A full layer can jam, since a step's products need their whole size in it, which can give a false lack of growth. Growth can be very sensitive to those sizes: making one residue 7% smaller cut one cycle's a hundredfold, and giving fragments that differ only in H their own sizes, in place of one, moved some onsets by over 200 K, in several functionals alike. The model also assumes that H crowds only H, that bare metal atoms crowd only each other, that a co-reactant's own O, N, halogen, Si, B, Al or Zn species crowd only each other (but for O beside a halide or oxide precursor), and that all the rest crowd each other. In DFT's layers those groups do crowd each other. The assumption stands in for a real layer's defects and for reactions on top of it, so the groups' amounts can add up to more than a real face holds. One further run has a single group. Where a layer was calculated in two cells, and its lone fragment binds more strongly in the wider one than in the narrower, that gain counts as part of the crowding here, also for the fragments that take its curve, and so isn't in the printed steps."}, "checks_against_measurements": ["This model missed our pass mark against published processes (70% of each outcome right, and temperatures within 50 K, better than guessing their median and 75% in order). So did an earlier version, whose cases guided its changes. It ran at its own doses, on flat faces, and is fitted to no case, but wasn't built blind to any. Growth counted, self-limited or not, at any temperature that the paper tried, unless one foreign solid stayed favoured. The figures are rev-vdW-DF2's. Its new cases are too few for a pass. Of 6 processes that grew the metal, it grew it in 3, but all of those are just old cases with one more dose. In 6 that grew an oxide or a nitride, it grew no metal, but nothing else either. For 7 precursors, its temperatures of decomposition were a mean 219 K from the published ones (42% of the absolute temperature; +162 K with its sign), or 120 K (23%; +40 K) if their carbon can become graphite, against 85 K for guessing their median. Many of the published ones are only upper bounds, and one is disputed. On the old cases, which are no test of the changes, it grew the metal in 19 of the 24 that did (RPBE in 4, and rev-vdW-DF2 in 2 if every adsorbate crowds every other), and wrongly in 3 of the 11 that didn't. It was off by 78 K (16%; +58 K) in 18 lowest reported temperatures of growth, against 47 K for guessing, and by 267 K (50%; +255 K) in 8 of decomposition, or 126 K (24%; +37 K) with graphite, against 86 K. Temperatures outside 50 to 650 °C count as those ends, and without graphite 9 of the 15 precursors didn't decompose below 650 °C. Most of the processes that grew the metal burn the ligands of Ru, Rh or Ir, and none confirms the model's growth from a chloride, or of a silicide or an aluminide.", "Against the tabulated enthalpies of 26 whole reactions of 12 precursors (halides, carbonyls and RuO₄), for each molecule of precursor, the mean absolute error was 1.57 eV (47% of the mean size) in rev-vdW-DF2, 1.59 (47%) in r²SCAN+rVV10, 1.94 (57%) in optB88-vdW and 1.76 (52%) in RPBE. Every one was too far uphill in every method, so the methods' spread doesn't show this error. VASP repeated three of them in all but RPBE, and was a further 0.05 to 0.36 eV uphill (2% to 13% of the error). In rev-vdW-DF2, 93 differences between them of over 0.3 eV (5.1 on average) were 15% off, and 95% had the right sign. So rev-vdW-DF2 missed our pass mark (0.5 eV and 15%). For 3 that burn two precursors' ligands, the mean absolute error was 5.53 eV (8.9% of the mean size) in rev-vdW-DF2, 4.46 (7.1%) in r²SCAN+rVV10, 5.67 (9.1%) in optB88-vdW and 4.88 (7.8%) in RPBE. So rev-vdW-DF2 missed our pass mark (the same).", "Against 15 barriers of small molecules on Ru, Rh, Ir and NiAl, derived from measurements (three are those of functionals that match molecular beams, one of them RPBE), the mean absolute error was 0.41 eV (46% of the mean size) in rev-vdW-DF2, 0.50 (55%) in r²SCAN+rVV10, 0.35 (39%) in optB88-vdW and 0.16 (18%) in RPBE. On average rev-vdW-DF2 put the 7 from the gas 0.56 eV (77%) too low, the 5 splittings on the surface 0.29 eV (31%) too low and the 3 recombinations 0.28 eV (22%) too high. In rev-vdW-DF2, 29 differences between them of over 0.2 eV (0.87 on average) were 58% off, and 86% had the right sign. So rev-vdW-DF2 missed our pass mark (0.2 eV and 25%, with differences under 50% off and 85% right in sign). RPBE met it. Trends between faces are barely tested. No measured case had a halogen, a precursor or a large ligand, or was on Mo or a silicide.", "Against 9 binding energies of H, O and small molecules on Ru, Rh and Ir, derived from measurements, the mean absolute error was 0.33 eV (29% of the mean size) in rev-vdW-DF2, 0.49 (43%) in r²SCAN+rVV10, 0.33 (29%) in optB88-vdW and 0.29 (25%) in RPBE. In rev-vdW-DF2, all of them were too strong. RPBE's error is mostly that of NH₃ and two alkanes, which it binds too weakly or not at all. In rev-vdW-DF2, 7 differences between them of over 0.2 eV (0.61 on average) were 25% off, and 100% had the right sign. So rev-vdW-DF2 missed our pass mark (0.2 eV and 25%, with differences under 50% off and 85% right in sign). Trends between faces are barely tested. No measured case had a halogen, a precursor or a large ligand, or was on Mo or a compound."], "this_network": {"fragments": 73, "steps": {"with a saddle": 101, "with no saddle on their lowest proposed path": 1, "with an estimated top": 5, "dropped, since a fragment of theirs falls apart by itself": 1}, "layers": 12}, "how_steps_are_given": "Each functional's list is the reaction energy and the barrier (electronic, in eV), and log10 of the rate constant per second at 200, 300 and 400 °C. All are for the bare face, and count from reactants that lie apart, so crowding changes them. A rate is the constant times each reactant's coverage, and a landing's is for one site at its dose's pressure. The bonds and the prefactor are rev-vdW-DF2's, and the prefactor goes with the electronic barrier at 300 °C. The lists of fastest steps rank only scissions, chosen transfers and desorption, and not additions or most other reverse steps, which may be faster.", "cycle": {"simulation": "rev-vdW-DF2's at 400 °C", "outcome": "no growth of Mo, with solid MoC favoured", "route": "A closed route for one unit of film, which doesn't run at any useful rate. It's pieced together from the commonest steps in any of that simulation's cycles, with a preference for taking up a co-reactant and for ordinary by-products. On balance this route takes up no H2.", "net": {"reaction": "MoH2(EtCp)2(g) + 2 NH3(g) → Mo(s) + 6 C2H4(g) + 2 HCN(g)", "electronic energy, and free energy at 200, 300 and 400 °C with each gas at 1 bar, in eV": {"rev-vdW-DF2": [6.58, 2.01, 1.14, 0.29], "r²SCAN+rVV10": [7.17, 2.61, 1.74, 0.88], "optB88-vdW": [6.14, 1.58, 0.71, -0.15], "RPBE": [4.82, 0.25, -0.62, -1.47]}, "agreement": "The functionals disagree on the sign at 300 °C, where they differ by up to 2.36 eV, or 224% of its mean size.", "by_other_methods": {"about": "Enthalpy at 298 K, partly from measurement. The gases and the solid's free atoms are in each method, in Gaussians, with rev-vdW-DF2's vibrations. The atoms condense by their elements' measured enthalpies of sublimation (CRC Handbook, 2000), and a compound forms from its elements in rev-vdW-DF2. It has no spin–orbit coupling, whose lowering of a heavy atom would put deposition further downhill. No rate or simulation uses it. Against the tabulated enthalpies of 12 reductions of gaseous halides and oxides by H₂, the mean absolute error was 0.46 eV (20% of the mean size) in ωB97M-V, 0.55 (23%) in ωB97M(2) and 0.35 (15%) in CCSD(T). So ωB97M-V missed our pass mark (0.5 eV and 15%). On the 26 reactions by which the slabs' methods were checked, the mean absolute error was 0.72 eV (21% of the mean size) in ωB97M-V, 0.85 (25%) in ωB97M(2) and 0.32 (9.4%) in CCSD(T). On the 3 that burn ligands, the mean absolute error was 1.68 eV (2.7% of the mean size) in ωB97M-V, 1.68 (2.7%) in ωB97M(2) and 0.32 (2.1%) in CCSD(T) (on the 1 that gave a value). No scored case had Rh or Ir.", "enthalpy_at_25_°C_eV": {"CCSD(T)": 5.26, "ωB97M-V": 5.29, "ωB97M(2)": 5.88}}}, "doses": [{"dose": "MoH2(EtCp)2", "sum": "MoH2(EtCp)2(g) → Mo(s) + 2 CCCHCHCCC* + 8 H2(g)", "steps": [{"step": "MoH2(EtCp)2(g) → MoH2(EtCp)2*", "rev-vdW-DF2": [-4.77, 0.0, 3.7, 3.6, 3.6], "r²SCAN+rVV10": [-5.22, 0.0, 3.7, 3.6, 3.6], "optB88-vdW": [-4.59, 0.0, 3.7, 3.6, 3.6], "RPBE": [-2.17, 0.0, 3.7, 3.6, 3.6]}, {"step": "MoH2(EtCp)2* → MoH2(cyclo[C(CHCH3)CHCHCHCH])(EtCp)* + H*", "rev-vdW-DF2": [-0.75, 0.3, 10.7, 11.0, 11.3], "r²SCAN+rVV10": [-0.9, 0.3, 10.7, 11.1, 11.3], "optB88-vdW": [-0.67, 0.35, 10.2, 10.6, 11.0], "RPBE": [-0.26, 0.48, 8.8, 9.5, 10.0], "bonds_at_the_saddle": "C–H 1.46 Å", "log10_prefactor": 13.7}, {"step": "MoH2(cyclo[C(CHCH3)CHCHCHCH])(EtCp)* → MoH2(EtCp)* + cyclo[C(CHCH3)CHCHCHCH]*", "rev-vdW-DF2": [-0.28, 0.23, 10.4, 10.9, 11.2], "r²SCAN+rVV10": [-0.33, 0.25, 10.2, 10.7, 11.1], "optB88-vdW": [-0.36, 0.18, 11.0, 11.4, 11.6], "RPBE": [-0.69, 0.1, 11.8, 12.0, 12.2], "bonds_at_the_saddle": "Mo–C 2.99 Å", "log10_prefactor": 12.9}, {"step": "MoH2(EtCp)* → MoH(EtCp)* + H*", "rev-vdW-DF2": [-0.13, 0.28, 10.5, 11.0, 11.3], "r²SCAN+rVV10": [-0.13, 0.33, 10.0, 10.6, 11.0], "optB88-vdW": [0.04, 0.27, 10.6, 11.1, 11.4], "RPBE": [0.63, 0.63, 6.9, 7.9, 8.6], "bonds_at_the_saddle": "Mo–H 2.56 Å", "log10_prefactor": 13.5}, {"step": "MoH(EtCp)* → Mo(EtCp)* + H*", "rev-vdW-DF2": [0.06, 7.1, 8.4, 9.2], "r²SCAN+rVV10": [0.04, 0.55, 7.0, 8.2, 9.1], "optB88-vdW": [0.06, 0.34, 9.2, 10.1, 10.7], "RPBE": [0.07, 0.07, 12.5, 12.6, 12.8], "bonds_at_the_saddle": "Mo–H 2.68 Å", "log10_prefactor": 13.1}, {"step": "Mo(EtCp)* → Mo(cyclo[C(CHCH3)CHCHCHCH])* + H*", "rev-vdW-DF2": [-0.63, 0.27, 11.0, 11.3, 11.5], "r²SCAN+rVV10": [-0.76, 0.28, 10.9, 11.2, 11.5], "optB88-vdW": [0.33, 10.3, 10.7, 11.1], "RPBE": [-0.39, 0.36, 10.0, 10.5, 10.8], "bonds_at_the_saddle": "C–H 1.48 Å", "log10_prefactor": 13.7}, {"step": "Mo(cyclo[C(CHCH3)CHCHCHCH])* → Mo* + cyclo[C(CHCH3)CHCHCHCH]*", "rev-vdW-DF2": [-0.04, 0.18, 11.1, 11.5, 11.7], "r²SCAN+rVV10": [-0.01, 0.22, 10.6, 11.0, 11.4], "optB88-vdW": [-0.12, 0.12, 11.7, 12.0, 12.2], "RPBE": [-0.2, 0.11, 11.9, 12.1, 12.2], "bonds_at_the_saddle": "Mo–C 3.06 Å", "log10_prefactor": 13.0}, {"step": "cyclo[C(CHCH3)CHCHCHCH]* → cyclo[C(CHCH2)CHCHCHCH]* + H*", "times": "2", "rev-vdW-DF2": [-0.79, 0.33, 10.6, 11.0, 11.3], "r²SCAN+rVV10": [-0.88, 0.3, 10.9, 11.2, 11.5], "optB88-vdW": [-0.74, 0.41, 9.8, 10.3, 10.7], "RPBE": [-0.67, 0.39, 10.0, 10.5, 10.9], "bonds_at_the_saddle": "C–H 1.51 Å", "log10_prefactor": 13.9}, {"step": "cyclo[C(CHCH2)CHCHCHCH]* → cyclo[C(CHCH)CHCHCHCH]* + H*", "times": "2", "rev-vdW-DF2": [-0.38, 0.72, 6.7, 7.8, 8.6], "r²SCAN+rVV10": [-0.45, 0.72, 6.7, 7.8, 8.6], "optB88-vdW": [-0.33, 0.79, 5.9, 7.1, 8.0], "RPBE": [-0.32, 0.76, 6.2, 7.4, 8.2], "bonds_at_the_saddle": "C–H 1.45 Å", "log10_prefactor": 14.1}, {"step": "cyclo[C(CHCH)CHCHCHCH]* → cyclo[C(CHC)CHCHCHCH]* + H*", "times": "2", "rev-vdW-DF2": [-0.25, 0.64, 7.3, 8.4, 9.1], "r²SCAN+rVV10": [-0.31, 0.71, 6.6, 7.8, 8.6], "optB88-vdW": [-0.25, 0.63, 7.5, 8.5, 9.2], "RPBE": [-0.24, 0.62, 7.5, 8.6, 9.3], "bonds_at_the_saddle": "C–H 1.72 Å", "log10_prefactor": 14.0}, {"step": "cyclo[C(CHC)CHCHCHCH]* → cyclo[C(CC)CHCHCHCH]* + H*", "times": "2", "rev-vdW-DF2": [-0.19, 0.79, 6.1, 7.4, 8.3], "r²SCAN+rVV10": [-0.27, 0.79, 6.1, 7.3, 8.2], "optB88-vdW": [-0.15, 0.85, 5.4, 6.8, 7.8], "RPBE": [-0.15, 0.84, 5.6, 6.9, 7.9], "bonds_at_the_saddle": "C–H 1.52 Å", "log10_prefactor": 14.3}, {"step": "cyclo[C(CC)CHCHCHCH]* → CHCHCHCHCCC*", "times": "2", "rev-vdW-DF2": [-0.13, 0.93, 4.0, 5.6, 6.8], "r²SCAN+rVV10": [-0.21, 0.94, 3.9, 5.6, 6.7], "optB88-vdW": [-0.09, 0.98, 3.5, 5.3, 6.5], "RPBE": [-0.11, 0.97, 3.6, 5.3, 6.5], "bonds_at_the_saddle": "C–C 2.00 Å", "log10_prefactor": 13.8}, {"step": "CHCHCHCHCCC* → CCHCHCHCCC* + H*", "times": "2", "rev-vdW-DF2": [-0.43, 0.42, 9.8, 10.4, 10.9], "r²SCAN+rVV10": [-0.51, 0.44, 9.7, 10.3, 10.8], "optB88-vdW": [-0.43, 0.45, 9.5, 10.2, 10.7], "RPBE": [-0.44, 0.44, 9.6, 10.3, 10.8], "bonds_at_the_saddle": "C–H 1.55 Å", "log10_prefactor": 14.1}, {"step": "CCHCHCHCCC* → CCCHCHCCC* + H*", "times": "2", "rev-vdW-DF2": [-0.52, 0.51, 8.5, 9.3, 9.8], "r²SCAN+rVV10": [-0.63, 0.48, 8.8, 9.5, 10.0], "optB88-vdW": [-0.48, 0.57, 7.9, 8.8, 9.4], "RPBE": [-0.45, 0.61, 7.4, 8.4, 9.1], "bonds_at_the_saddle": "C–H 1.51 Å", "log10_prefactor": 13.8}, {"step": "2 H* → H2*, with no saddle by assumption", "times": "8", "note": "Many starts of H2* fell apart as they relaxed on the learned potential PET-MAD, so the simulation lets it split and rejoin with no saddle, beside any path that has one. DFT didn't test that.", "reaction_energy_eV": {"rev-vdW-DF2": 1.01, "r²SCAN+rVV10": 1.13, "optB88-vdW": 0.99, "RPBE": 0.95}}, {"step": "H2* → H2(g)", "times": "8", "rev-vdW-DF2": [0.4, 0.4, 10.5, 11.1, 11.6], "r²SCAN+rVV10": [0.49, 0.49, 9.5, 10.3, 10.9], "optB88-vdW": [0.35, 0.35, 11.0, 11.6, 11.9], "RPBE": [0.21, 0.21, 12.6, 12.8, 13.0], "log10_prefactor": 14.7}, {"step": "Mo* → Mo(s)", "reaction_energy_eV": {"rev-vdW-DF2": -1.12, "r²SCAN+rVV10": -1.18, "optB88-vdW": -1.03, "RPBE": -0.99}}]}, {"dose": "NH3", "sum": "2 NH3(g) + C2* → 2 HCN(g) + 2 H2(g)", "steps": [{"step": "NH3(g) → NH3*", "times": "2", "rev-vdW-DF2": [-1.12, 0.0, 5.3, 5.2, 5.2], "r²SCAN+rVV10": [-1.21, 0.0, 5.3, 5.2, 5.2], "optB88-vdW": [-1.12, 0.0, 5.3, 5.2, 5.2], "RPBE": [-0.67, 0.0, 5.3, 5.2, 5.2]}, {"step": "C2* → 2 C*", "rev-vdW-DF2": [0.13, 1.78, -5.2, -2.0, 0.3], "r²SCAN+rVV10": [0.1, 1.82, -5.6, -2.3, 0.1], "optB88-vdW": [0.21, 1.78, -5.1, -1.9, 0.4], "RPBE": [0.35, 1.74, -4.7, -1.5, 0.7], "bonds_at_the_saddle": "C–C 2.06 Å", "log10_prefactor": 13.7}, {"step": "NH3* + N* → NH2* + NH*", "times": "2", "rev-vdW-DF2": [-0.63, 0.58, 7.3, 8.1, 8.7], "r²SCAN+rVV10": [-0.65, 0.62, 7.0, 7.8, 8.4], "optB88-vdW": [-0.62, 0.6, 7.1, 7.9, 8.5], "RPBE": [-0.45, 0.7, 6.1, 7.1, 7.8], "bonds_at_the_saddle": "N–H 1.22 Å, N–H 1.45 Å", "log10_prefactor": 13.2}, {"step": "NH2* → NH* + H*", "times": "2", "rev-vdW-DF2": [-0.92, 0.52, 9.3, 10.0, 10.5], "r²SCAN+rVV10": [-1.03, 0.5, 9.5, 10.1, 10.6], "optB88-vdW": [-0.89, 0.59, 8.5, 9.3, 9.9], "RPBE": [-0.81, 0.62, 8.2, 9.1, 9.7], "bonds_at_the_saddle": "N–H 1.27 Å", "log10_prefactor": 14.5}, {"step": "NH* → H* + N*", "times": "4", "rev-vdW-DF2": [-0.2, 1.16, 2.6, 4.5, 5.9], "r²SCAN+rVV10": [-0.25, 1.21, 2.1, 4.1, 5.5], "optB88-vdW": [-0.2, 1.22, 2.0, 4.0, 5.4], "RPBE": [-0.2, 1.19, 2.4, 4.3, 5.7], "bonds_at_the_saddle": "N–H 1.30 Å", "log10_prefactor": 14.8}, {"step": "C* + N* → CN*", "times": "2", "rev-vdW-DF2": [0.51, 1.96, -7.7, -4.1, -1.5], "r²SCAN+rVV10": [0.58, 2.09, -9.1, -5.2, -2.5], "optB88-vdW": [0.52, 1.95, -7.5, -4.0, -1.4], "RPBE": [0.43, 1.84, -6.4, -3.0, -0.6], "bonds_at_the_saddle": "C–N 1.88 Å", "log10_prefactor": 13.2}, {"step": "CN* + H* → HCN*", "times": "2", "rev-vdW-DF2": [0.12, 1.24, 0.5, 2.8, 4.4], "r²SCAN+rVV10": [0.18, 1.32, -0.4, 2.1, 3.8], "optB88-vdW": [0.11, 1.25, 0.4, 2.7, 4.3], "RPBE": [0.08, 1.24, 0.5, 2.8, 4.4], "bonds_at_the_saddle": "C–H 1.65 Å", "log10_prefactor": 13.7}, {"step": "HCN* → HCN(g)", "times": "2", "rev-vdW-DF2": [3.36, 3.36, -18.3, -12.1, -7.8], "r²SCAN+rVV10": [3.65, 3.65, -21.4, -14.7, -10.0], "optB88-vdW": [3.23, 3.23, -16.9, -11.0, -6.8], "RPBE": [2.58, 2.58, -9.9, -5.2, -1.9], "log10_prefactor": 17.4}, {"step": "2 H* → H2*, with no saddle by assumption", "times": "2", "values": "as above"}, {"step": "H2* → H2(g)", "times": "2", "values": "as above"}]}, {"dose": "H2", "sum": "2 CCCHCHCCC* + 10 H2(g) → 6 C2H4(g) + C2*", "steps": [{"step": "CCCHCHCCC* → CCHCHCC* + C2*", "times": "2", "rev-vdW-DF2": [-0.55, 1.05, 2.3, 4.2, 5.5], "r²SCAN+rVV10": [-0.58, 1.12, 1.5, 3.5, 5.0], "optB88-vdW": [-0.6, 1.03, 2.5, 4.3, 5.7], "RPBE": [-0.58, 1.09, 1.8, 3.8, 5.2], "bonds_at_the_saddle": "C–C 2.22 Å", "log10_prefactor": 13.4}, {"step": "CCHCHCC* → CHCC* + CHC*", "times": "2", "rev-vdW-DF2": [-0.28, 1.07, 2.7, 4.6, 5.9], "r²SCAN+rVV10": [-0.41, 1.03, 3.1, 4.9, 6.1], "optB88-vdW": [-0.2, 1.16, 1.7, 3.7, 5.1], "RPBE": [-0.21, 1.17, 1.6, 3.6, 5.1], "bonds_at_the_saddle": "C–C 1.90 Å", "log10_prefactor": 13.9}, {"step": "CHCC* → C2* + CH*", "times": "2", "rev-vdW-DF2": [-0.85, 0.48, 8.3, 9.1, 9.8], "r²SCAN+rVV10": [-0.97, 0.49, 8.2, 9.1, 9.7], "optB88-vdW": [-0.89, 0.47, 8.4, 9.2, 9.8], "RPBE": [-0.89, 0.48, 8.3, 9.2, 9.8], "bonds_at_the_saddle": "C–C 1.95 Å", "log10_prefactor": 13.4}, {"step": "H2(g) → H2*", "times": "10", "rev-vdW-DF2": [-0.4, 0.0, 5.8, 5.7, 5.7], "r²SCAN+rVV10": [-0.49, 0.0, 5.8, 5.7, 5.7], "optB88-vdW": [-0.35, 0.0, 5.8, 5.7, 5.7], "RPBE": [-0.21, 0.0, 5.8, 5.7, 5.7]}, {"step": "H2* → 2 H*, with no saddle by assumption", "times": "10", "note": "Many starts of H2* fell apart as they relaxed on the learned potential PET-MAD, so the simulation lets it split and rejoin with no saddle, beside any path that has one. DFT didn't test that.", "reaction_energy_eV": {"rev-vdW-DF2": -1.01, "r²SCAN+rVV10": -1.13, "optB88-vdW": -0.99, "RPBE": -0.95}}, {"step": "C2* + H* → CHC*", "times": "3", "rev-vdW-DF2": [0.15, 1.15, 1.3, 3.4, 4.9], "r²SCAN+rVV10": [0.21, 1.24, 0.4, 2.6, 4.2], "optB88-vdW": [0.14, 1.19, 0.9, 3.0, 4.6], "RPBE": [0.1, 1.15, 1.3, 3.4, 4.9], "bonds_at_the_saddle": "C–H 1.39 Å", "log10_prefactor": 13.5}, {"step": "CHC* + H* → C2H2*", "times": "5", "rev-vdW-DF2": [0.03, 1.1, 2.0, 4.1, 5.5], "r²SCAN+rVV10": [0.08, 1.2, 1.0, 3.2, 4.8], "optB88-vdW": [0.01, 1.11, 1.9, 4.0, 5.4], "RPBE": [-0.01, 1.1, 2.0, 4.1, 5.5], "bonds_at_the_saddle": "C–H 1.69 Å", "log10_prefactor": 13.8}, {"step": "2 CH* → C2H2*", "rev-vdW-DF2": [0.02, 1.09, 0.9, 3.0, 4.4], "r²SCAN+rVV10": [0.13, 1.2, -0.2, 2.1, 3.7], "optB88-vdW": [0.04, 1.1, 0.8, 2.9, 4.4], "RPBE": [0.05, 1.12, 0.7, 2.8, 4.3], "bonds_at_the_saddle": "C–C 2.02 Å", "log10_prefactor": 12.6}, {"step": "C2H2* + H* → CH2CH*", "times": "6", "rev-vdW-DF2": [1.13, 1.17, -0.2, 2.1, 3.7], "r²SCAN+rVV10": [1.24, 1.27, -1.2, 1.3, 3.0], "optB88-vdW": [1.1, 1.16, -0.1, 2.2, 3.8], "RPBE": [1.1, 1.15, 0.1, 2.3, 3.9], "bonds_at_the_saddle": "C–H 1.18 Å", "log10_prefactor": 12.4}, {"step": "CH2CH* + H* → C2H4*", "times": "6", "rev-vdW-DF2": [0.47, 0.91, 3.4, 5.1, 6.3], "r²SCAN+rVV10": [0.52, 0.99, 2.6, 4.4, 5.8], "optB88-vdW": [0.44, 0.92, 3.3, 5.1, 6.3], "RPBE": [0.41, 0.89, 3.6, 5.3, 6.5], "bonds_at_the_saddle": "C–H 1.61 Å", "log10_prefactor": 13.1}, {"step": "C2H4* → C2H4(g)", "times": "6", "rev-vdW-DF2": [1.79, 1.79, -2.3, 1.1, 3.4], "r²SCAN+rVV10": [2.04, 2.04, -4.9, -1.0, 1.6], "optB88-vdW": [1.66, 1.66, -0.9, 2.2, 4.4], "RPBE": [0.95, 0.95, 6.7, 8.5, 9.7], "log10_prefactor": 16.9}]}]}, "competing_reactions": {"fastest_steps_of_each_reactant_and_ligand": {"MoH2(EtCp)2*": [{"step": "MoH2(EtCp)2* → MoH(EtCp)2* + H*, with no saddle by assumption", "note": "Many starts of MoH2(EtCp)2* fell apart as they relaxed on the learned potential PET-MAD, so the simulation lets it split and rejoin with no saddle, beside any path that has one. DFT didn't test that.", "reaction_energy_eV": {"rev-vdW-DF2": -0.23, "r²SCAN+rVV10": -0.28, "optB88-vdW": -0.23, "RPBE": 0.01}}, {"step": "MoH2(EtCp)2* → MoH(EtCp)2* + H*", "rev-vdW-DF2": [-0.23, 0.16, 12.0, 12.3, 12.4], "r²SCAN+rVV10": [-0.28, 0.18, 11.8, 12.1, 12.3], "optB88-vdW": [-0.23, 0.16, 12.0, 12.2, 12.4], "RPBE": [0.01, 0.21, 11.4, 11.8, 12.0], "bonds_at_the_saddle": "Mo–H 2.29 Å", "log10_prefactor": 13.6}, {"step": "MoH2(EtCp)2* → MoH2(cyclo[C(CHCH3)CHCHCHCH])(EtCp)* + H*", "values": "as above"}, {"step": "MoH2(EtCp)2* → MoH2(EtCp)2(g)", "rev-vdW-DF2": [4.77, 4.77, -33.8, -24.7, -18.4], "r²SCAN+rVV10": [5.22, 5.22, -38.6, -28.7, -21.8], "optB88-vdW": [4.59, 4.59, -31.9, -23.1, -17.0], "RPBE": [2.17, 2.17, -6.1, -1.9, 1.1], "log10_prefactor": 17.2}], "NH3*": [{"step": "NH3* + N* → NH2* + NH*", "values": "as above"}, {"step": "NH3* → NH2* + H*", "rev-vdW-DF2": [-0.83, 0.76, 5.8, 6.9, 7.7], "r²SCAN+rVV10": [-0.9, 0.78, 5.7, 6.8, 7.6], "optB88-vdW": [-0.82, 0.82, 5.2, 6.4, 7.3], "RPBE": [-0.65, 0.92, 4.1, 5.5, 6.5], "bonds_at_the_saddle": "N–H 1.33 Å", "log10_prefactor": 13.6}, {"step": "NH3* → NH3(g)", "rev-vdW-DF2": [1.12, 1.12, 4.3, 6.2, 7.5], "r²SCAN+rVV10": [1.21, 1.21, 3.3, 5.4, 6.8], "optB88-vdW": [1.12, 1.12, 4.3, 6.2, 7.4], "RPBE": [0.67, 0.67, 9.1, 10.2, 10.8], "log10_prefactor": 16.0}], "H2*": [{"step": "H2* → 2 H*", "rev-vdW-DF2": [-1.01, 0.07, 12.9, 12.9, 13.0], "r²SCAN+rVV10": [-1.13, 0.05, 13.0, 13.1, 13.1], "optB88-vdW": [-0.99, 0.09, 12.7, 12.8, 12.8], "RPBE": [-0.95, 0.07, 12.9, 12.9, 12.9], "bonds_at_the_saddle": "H–H 1.02 Å", "log10_prefactor": 13.5}, {"step": "H2* → H2(g)", "values": "as above"}], "(EtCp)*": [{"step": "(EtCp)* → cyclo[C(CHCH3)CHCHCHCH]* + H*", "rev-vdW-DF2": [-0.65, 0.12, 12.7, 12.7, 12.7], "r²SCAN+rVV10": [-0.78, 0.1, 12.9, 12.9, 12.9], "optB88-vdW": [-0.57, 0.17, 12.2, 12.3, 12.4], "RPBE": [-0.25, 0.35, 10.3, 10.8, 11.1], "bonds_at_the_saddle": "C–H 1.47 Å", "log10_prefactor": 13.8}, {"step": "(EtCp)* → cyclo[C(CH2CH2)CHCHCHCH]* + H*", "rev-vdW-DF2": [-0.56, 0.66, 6.9, 7.8, 8.5], "r²SCAN+rVV10": [-0.67, 0.68, 6.7, 7.6, 8.3], "optB88-vdW": [-0.47, 0.73, 6.2, 7.2, 8.0], "RPBE": [-0.12, 0.99, 3.4, 4.9, 6.0], "bonds_at_the_saddle": "C–H 1.56 Å", "log10_prefactor": 13.6}]}, "the_precursor_alone": {"about": "One dose and purge of the precursor on the clean face at 400 °C, in rev-vdW-DF2's simulation.", "gases_given_off_less_taken_up_per_nm2": {"H2(g)": 13, "MoH2(EtCp)2(g)": -1.6}, "left_on_each_nm2": {"CCCHCHCCC*": 2.4, "C2*": 1.9, "C*": 0.47, "CCCHCHCC*": 0.097}, "one_of_its_routes": "MoH2(EtCp)2(g) → Mo(s) + 2 CCCHCHCCC* + 8 H2(g)", "steps": [{"step": "MoH2(EtCp)2(g) → MoH2(EtCp)2*", "values": "as above"}, {"step": "MoH2(EtCp)2* → MoH(EtCp)2* + H*, with no saddle by assumption", "values": "as above"}, {"step": "MoH(EtCp)2* → Mo(EtCp)2* + H*", "rev-vdW-DF2": [-0.23, 0.12, 12.3, 12.5, 12.7], "r²SCAN+rVV10": [-0.26, 0.16, 11.9, 12.2, 12.3], "optB88-vdW": [-0.21, 0.11, 12.5, 12.6, 12.7], "RPBE": [-0.17, 0.04, 13.0, 13.1, 13.1], "bonds_at_the_saddle": "Mo–H 2.50 Å", "log10_prefactor": 13.6}, {"step": "Mo(EtCp)2* → Mo(cyclo[C(CHCH3)CHCHCHCH])(EtCp)* + H*", "rev-vdW-DF2": [-0.56, 8.2, 9.1, 9.7], "r²SCAN+rVV10": [-0.62, 0.57, 8.0, 8.8, 9.5], "optB88-vdW": [-0.51, 0.59, 7.7, 8.6, 9.3], "RPBE": [-0.56, 0.56, 8.0, 8.9, 9.5], "bonds_at_the_saddle": "C–H 1.57 Å", "log10_prefactor": 13.8}, {"step": "Mo(cyclo[C(CHCH3)CHCHCHCH])(EtCp)* → Mo(EtCp)* + cyclo[C(CHCH3)CHCHCHCH]*", "rev-vdW-DF2": [-0.08, 0.56, 7.5, 8.5, 9.3], "r²SCAN+rVV10": [-0.16, 0.6, 7.1, 8.2, 9.0], "optB88-vdW": [0.02, 0.51, 8.0, 9.0, 9.6], "RPBE": [0.46, 0.49, 8.3, 9.2, 9.8], "bonds_at_the_saddle": "Mo–C 3.19 Å", "log10_prefactor": 13.5}, {"step": "Mo(EtCp)* → Mo(cyclo[C(CHCH3)CHCHCHCH])* + H*", "values": "as above"}, {"step": "Mo(cyclo[C(CHCH3)CHCHCHCH])* → Mo* + cyclo[C(CHCH3)CHCHCHCH]*", "values": "as above"}, {"step": "cyclo[C(CHCH3)CHCHCHCH]* → cyclo[C(CHCH2)CHCHCHCH]* + H*", "times": "2", "values": "as above"}, {"step": "cyclo[C(CHCH2)CHCHCHCH]* → cyclo[C(CHCH)CHCHCHCH]* + H*", "times": "2", "values": "as above"}, {"step": "cyclo[C(CHCH)CHCHCHCH]* → cyclo[C(CHC)CHCHCHCH]* + H*", "times": "2", "values": "as above"}, {"step": "cyclo[C(CHC)CHCHCHCH]* → cyclo[C(CC)CHCHCHCH]* + H*", "times": "2", "values": "as above"}, {"step": "cyclo[C(CC)CHCHCHCH]* → CHCHCHCHCCC*", "times": "2", "values": "as above"}, {"step": "CHCHCHCHCCC* → CCHCHCHCCC* + H*", "times": "2", "values": "as above"}, {"step": "CCHCHCHCCC* → CCCHCHCCC* + H*", "times": "2", "values": "as above"}, {"step": "2 H* → H2*, with no saddle by assumption", "times": "8", "values": "as above"}, {"step": "H2* → H2(g)", "times": "8", "values": "as above"}, {"step": "Mo* → Mo(s)", "values": "as above"}]}, "by_thermodynamics": {"about": "Each reactant's most favourable overall reaction by itself or with the film, whatever its rate, among the calculated solids and this network's gases, by rev-vdW-DF2's free energy at 300 °C.", "MoH2(EtCp)2": {"reaction": "27 Mo(s) + MoH2(EtCp)2(g) → 14 Mo2C(s) + 10 H2(g)", "electronic energy, and free energy at 200, 300 and 400 °C with each gas at 1 bar, in eV": {"rev-vdW-DF2": [-7.38, -14.75, -15.79, -16.87], "r²SCAN+rVV10": [-5.66, -13.03, -14.07, -15.15], "optB88-vdW": [-6.74, -14.11, -15.15, -16.23], "RPBE": [-3.72, -11.09, -12.13, -13.21]}, "agreement": "The functionals agree on the sign at 300 °C, where they differ by up to 3.66 eV, or 26% of its mean size."}, "NH3": {"reaction": "2 Mo(s) + NH3(g) → Mo2N(s) + 3/2 H2(g)", "electronic energy, and free energy at 200, 300 and 400 °C with each gas at 1 bar, in eV": {"rev-vdW-DF2": [-0.29, -0.78, -0.82, -0.86], "r²SCAN+rVV10": [-0.12, -0.61, -0.64, -0.69], "optB88-vdW": [-0.35, -0.84, -0.88, -0.92], "RPBE": [0.37, -0.12, -0.16, -0.2]}, "agreement": "The functionals agree on the sign at 300 °C, where they differ by up to 0.72 eV, or 115% of its mean size."}, "H2": "none"}, "decomposition_in_the_gas": {"method": "Single points in Gaussian bases in our DFT code, on PBE0-D3(BJ) structures, for the single steps that a search with the learned potential OrbMol-v2 found likeliest. Saddles have transition-state theory's rates, and bonds that break without one a ceiling, from rejoining at every collision. The rates are for 10 Pa of the vapour in 100 Pa of N2, and are forward ones alone, so less is lost where the products rejoin. Surfaces, chains and routes of several steps aren't counted, and can be far faster. Against 5 measured rates of silanes' and aluminium alkyls' eliminations at high pressure, the rates were off by a mean factor of 18.1 in ωB97M-V, 19.8 in PBE0-D3(BJ) and 86.0 in r²SCAN-D4. As free-energy barriers, in ωB97M-V, 8 differences between them of over 0.2 eV (0.68 on average) were 29% off, and 100% had the right sign. So ωB97M-V missed our pass mark (tenfold, with differences under 50% off and 85% right in sign). No transition metal's rate was checked, nor the slowing at low pressure. These rates aren't in the simulation.", "MoH2(EtCp)2": {"fastest_at_400_°C": "MoH2(EtCp)2 → Mo(EtCp)2 + H2", "doubts": ["Some of these results are doubtful; see the notes after them."], "log10 of a ceiling on the calculated channels' forward rate per second at 200, 300 and 400 °C": {"ωB97M-V": [5.8, 6.7, 6.8], "PBE0-D3(BJ)": [5.5, 6.7, 6.8], "r²SCAN-D4": [5.2, 6.6, 6.8], "ωB97M(2)": [2.7, 5.3, 6.6]}, "notes_on_the_results": {"doubts": ["The fastest channel, MoH2(EtCp)2 → Mo(EtCp)2 + H2, needs a change of spin, so its real rate may be lower by many powers of ten."]}}, "NH3": {"fastest_at_400_°C": "NH3 → NH2 + H", "log10 of a ceiling on the calculated channels' forward rate per second at 200, 300 and 400 °C": {"ωB97M-V": [-38.2, -29.6, -23.6], "PBE0-D3(BJ)": [-36.8, -28.6, -22.7], "r²SCAN-D4": [-36.3, -28.1, -22.3], "ωB97M(2)": [-38.4, -29.8, -23.8], "CCSD(T)": [-37.9, -29.4, -23.5]}}, "H2": {"fastest_at_400_°C": "H2 → 2 H", "log10 of a ceiling on the calculated channels' forward rate per second at 200, 300 and 400 °C": {"ωB97M-V": [-39.8, -31.6, -25.8], "PBE0-D3(BJ)": [-38.0, -30.1, -24.5], "r²SCAN-D4": [-39.4, -31.3, -25.6], "ωB97M(2)": [-39.8, -31.6, -25.8], "CCSD(T)": [-40.2, -31.9, -26.1]}}}}, "simulated_growth": {"about": "Simulated every 25 °C. Growth is the metal's atoms a nm² in the last cycle, and counts from 0.15. It's unlimited, as in chemical vapour deposition, if it's over 30 or if a dose of the precursor by itself still deposits over a quarter as much after 200 to 1,900 s of it, on the shared steps, which lack any traps or routes that this cycle's add. That deposit may then still be changing, by tenfold or more. What one reactant deposits otherwise is named at about that share, and etching is a net loss of the metal. Such rates assume an endless supply of gas. Self-limited growth needn't be saturated, since the cycle may clear the residues that stop a reactant by itself. A window is where growth is self-limited, the metal's share of the deposit is within 9 at.% of the film's, the precursor doesn't go on depositing with its residues, and no foreign solid is named. One is named only if it's favoured at the end of every dose (in unlimited growth, of the precursor's), among the elements and the incomplete set of compounds, nearly all binary, that were calculated. The face also has to hold over one atom a nm² of each of its foreign elements, even if only in whole ligands, so a solid may be favoured within a window too. Of several, the one that gains most for each of its atoms is named, though another may be more stable. Wherever growth passed those tests as self-limited, up to five cycles were also run with the precursor's dose 100 times as long, and likewise with that of any co-reactant with Al or Zn. The precursor's part of a deposit is its metal, and that co-reactant's is all the rest. Unless that part was then under 4.5 atoms a nm², or under 7.5 times the usual growth, whole runs followed with the dose 10 and 100 times as long, and one that swings gives its mean. A rise from one length to the next is steep if each usual dose's length adds over 0.15 atoms a nm², and over a quarter of the usual growth. Growth doesn't count as self-limited where that part passes 45 atoms a nm² (80 for the precursor on a metal, with a co-reactant of Si or B, or with one of Al or Zn where the precursor alone deposits under 0.15) with or after a steep rise, even if it then levels off. Where the hundredfold dose gave under 45, but over 13.5 and over 22.5 times the usual growth, a dose 1,000 times as long was run too, which counts only if its own rise is steep. All those runs start from the clean face, which a longer dose can poison sooner, so a rise can be missed. The amounts are given up to 400 °C, and not for the further runs. All four functionals put every checked deposition from a halide, a carbonyl or RuO4 too far uphill, by about half of its enthalpy's mean size, so a lack of growth, or etching, may be false even where they agree.", "doubt": "As the precursor lands, a ligand already lets go of much of its hold on the metal, so its binding includes that, and its first barriers aren't those of the whole molecule. Whether a search finds such a form is partly chance, and can make similar precursors' binding differ by over 2 eV. The precursor's carbon has no sink in the model's main runs, so any that stays shuts the face, and limits the growth by assumption. A lack of deposition by the precursor alone, or a window's upper end, is therefore no sign that it's stable. In the other limit, if its carbon can also become graphite with no barrier, which may be too easy, the precursor alone first goes on depositing at 200 °C in rev-vdW-DF2. Only bare C atoms and chains become graphite, so any other fragments can jam the face, and delay that by over 100 K. Growth counts as self-limited at 150 to 250 and 375 to 650 °C in RPBE, though it's unlimited at a lower temperature. Only thresholds tell the two apart, so it may still rise in step with the dose. ", "rev-vdW-DF2": {"outcomes": {"50 to 175 °C": "no growth of Mo, with solid MoC favoured", "200 to 300 °C": "no growth of Mo, with solid C favoured", "325 to 650 °C": "no growth of Mo, with solid MoC favoured"}, "°C": [100, 150, 200, 250, 300, 350, 400], "Mo in a cycle": [0, 0, 0, 0, 0, 0.014, 0.027], "Mo from the precursor alone, with no sink for its carbon": [0, 0, 0, 0, 0, 0, 0], "Mo from the precursor alone, if its residues can form solids, and its carbon graphite, with no barrier": [0, 0, 0.97, 1.9, 5.7, 57, 470], "C left in broken ligands by its first dose": [24, 24, 25, 25, 25, 24, 22], "at_400_°C_where_the_cycles_give_no_growth": {"left_on_each_nm2": {"N*": 8.1, "C2*": 5.6, "C*": 1.2, "CN*": 0.74}, "most_limiting_step": "NH3* + N* → NH2* + NH*, in the dose and purge of NH3. Its barrier on the bare face is 0.58 eV. Made ten times faster both ways, it raises the growth a few cycles later from 0.027 to 0.17, the most of 31 tried that pile up no residue. Over the last 20 of 200 more cycles the mean growth is 0.17 with that haste, and 0.027 without."}}, "r²SCAN+rVV10": {"outcomes": {"50 to 250 °C": "no growth of Mo, with solid MoC favoured", "275 to 300 °C": "no growth of Mo, with solid C favoured", "325 to 350 °C": "no growth of Mo, with solid MoC favoured", "375 °C": "no growth of Mo, with solid MoN favoured", "400 to 650 °C": "no growth of Mo, with solid MoC favoured"}, "°C": [100, 150, 200, 250, 300, 350, 400], "Mo in a cycle": [0, 0, 0, 0, 0, 0, 0.025], "Mo from the precursor alone, with no sink for its carbon": [0, 0, 0, 0, 0, 0, 0], "Mo from the precursor alone, if its residues can form solids, and its carbon graphite, with no barrier": [0, 0, 0, 1.8, 2.0, 6.0, 48], "C left in broken ligands by its first dose": [23, 24, 24, 25, 25, 24, 22], "at_400_°C_where_the_cycles_give_no_growth": {"left_on_each_nm2": {"N*": 9.1, "CN*": 6.5, "C2*": 0.52, "C*": 0.18}}}, "optB88-vdW": {"outcomes": {"50 °C": "no growth of Mo, with solid Mo2C favoured", "75 to 150 °C": "no growth of Mo, with solid MoN favoured", "200 to 300 °C": "no growth of Mo, with solid C favoured", "325 to 600 °C": "no growth of Mo, with solid MoC favoured", "625 to 650 °C": "self-limited growth, with solid MoC favoured"}, "°C": [100, 150, 200, 250, 300, 350, 400], "Mo in a cycle": [0, 0, 0, 0, 0, 0.025, 0.04], "Mo from the precursor alone, with no sink for its carbon": [0, 0, 0, 0, 0, 0, 0], "Mo from the precursor alone, if its residues can form solids, and its carbon graphite, with no barrier": [0, 0, 0.41, 1.8, 3.1, 25, 210], "still_changing_in_the_last_cycle": "325 °C", "C left in broken ligands by its first dose": [24, 24, 25, 25, 25, 24, 22], "at_400_°C_where_the_cycles_give_no_growth": {"left_on_each_nm2": {"N*": 8.1, "C2*": 5.9, "C*": 1.5}, "most_limiting_step": "NH3* + N* → NH2* + NH*, in the dose and purge of NH3. Its barrier on the bare face is 0.60 eV. Made ten times faster both ways, it raises the growth a few cycles later from 0.04 to 0.25, the most of 28 tried that pile up no residue. Over the last 20 of 200 more cycles the mean growth is 0.25 with that haste, and 0.04 without."}}, "RPBE": {"outcomes": {"50 to 75 °C": "no growth of Mo, with solid Mo2C favoured", "100 to 125 °C": "unlimited growth, with solid Mo2C favoured", "150 to 225 °C": "self-limited growth, with solid Mo2C favoured", "250 °C": "self-limited growth, with solid Mo2C favoured; the precursor by itself deposits more if its residues can form Mo2C", "275 to 350 °C": "no growth of Mo, with solid Mo2C favoured; the precursor by itself deposits more if its residues can form Mo2C", "375 to 650 °C": "self-limited growth, with solid Mo2C favoured; the precursor by itself deposits more if its residues can form Mo2C"}, "°C": [100, 150, 200, 250, 300, 350, 400], "Mo in a cycle": [0.16, 2.1, 0.86, 0.16, 0, 0.018, 5.8], "Mo from the precursor alone, with no sink for its carbon": [0.14, 0.048, 0.032, 0, 0, 0, 0], "the same if its residues can form solids": [0.14, 0.021, 0, 7.5, 8.7, 92, 820], "Mo from the precursor alone, if its residues can form solids, and its carbon graphite, with no barrier": [0.024, 46, 110, 440, 5300, 45000, 87000], "atoms a nm² in a cycle with longer doses of MoH2(EtCp)2": {"150 °C, where a longer dose's amounts are still changing": {"times as long": [1, 10, 100], "Mo": [2.1, 8.5, 8.7]}, "175 °C, where a longer dose's amounts are still changing": {"times as long": [1, 10, 100], "Mo": [1.5, 5.3, 6.1]}, "200 °C, where a longer dose's amounts are still changing": {"times as long": [1, 10, 100], "Mo": [0.86, 4.8, 6.3]}, "225 °C, where a longer dose's amounts are still changing": {"times as long": [1, 10, 100], "Mo": [0.48, 2.5, 2.7]}}, "still_changing_in_the_last_cycle": "75 to 100, 150 to 175 and 350 °C", "C left in broken ligands by its first dose": [15, 13, 13, 13, 14, 14, 12], "at_75_°C_where_the_cycles_give_no_growth": {"left_on_each_nm2": {"H*": 7.5, "N*": 7.2, "CCHCHCC*": 1.6, "C2*": 1.1}, "most_limiting_step": "None was confirmed. Making H2* → H2(g) ten times faster both ways raises the growth a few cycles later from 0.0076 to 0.014, the most of 14 tried that pile up no residue, but that gain fades. Over the last 20 of 200 more cycles the mean growth is 0.00039 with that haste, and 0.00031 without. No other step was followed so long."}}, "rev-vdW-DF2, if every adsorbate crowds every other": {"50 to 200 °C": "no growth of Mo, with solid MoC favoured", "225 to 425 °C": "no growth of Mo, with solid C favoured", "450 to 650 °C": "no growth of Mo, with solid MoC favoured"}}, "one_simulated_cycle": {"about": "Cycle 32 of rev-vdW-DF2's simulation at 400 °C, on each nm². Only the largest amounts are given.", "doses": [{"dose": "MoH2(EtCp)2", "gases_given_off_less_taken_up": {"H2(g)": 0.26, "N2(g)": 0.12, "MoH2(EtCp)2(g)": -0.027}, "left_after_its_purge": {"N*": 8.2, "C2*": 6.0, "C*": 1.0, "CN*": 0.45}}, {"dose": "NH3", "gases_given_off_less_taken_up": {"H2(g)": 2.8, "NH3(g)": -1.9, "HCN(g)": 0.11}, "left_after_its_purge": {"N*": 8.7, "C2*": 6.0, "C*": 0.85, "CN*": 0.67}}, {"dose": "H2", "gases_given_off_less_taken_up": {"HCN(g)": 0.24, "H2(g)": -0.14, "N2(g)": 0.1, "C2H4(g)": 0.011}, "left_after_its_purge": {"N*": 8.1, "C2*": 5.6, "C*": 1.2, "CN*": 0.74}}]}, "simulated_window_up_to_400_°C": {"rev-vdW-DF2": "none", "r²SCAN+rVV10": "none", "optB88-vdW": "none", "RPBE": "none", "agreement": "No functional has one.", "rev-vdW-DF2, if every adsorbate crowds every other": "none", "self-limited growth, without the window's other conditions": {"rev-vdW-DF2": "none", "r²SCAN+rVV10": "none", "optB88-vdW": "none", "RPBE": "150 to 250 and 375 to 400 °C"}}}